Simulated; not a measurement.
{"formula": "MgCo5(P2O7)4", "space_group": "P1", "property": "magnetic ground state among collinear orders", "method": {"name": "r²SCAN+U (U = 2.3 eV on Co)", "program": "dft", "known_error": "On oxides and halides with a U in our tests, it told rightly whether a magnet has a net moment or is an antiferromagnet in 158 of 184, missed measured ordered moments by 0.3 μB on average, and gave an order to 10 of 11 that really have none. Its competing phases and elements may have used any of our builds. Put on one zero, their energies agreed within 0.13 meV per atom in nine of ten, but about one magnetic run in fifty ended in another state."}, "notes": ["The moments are spins alone, and a site's is that within a sphere whose radius is about 0.4 of its atom's shortest bond.", "A label such as Co1 counts that element's sites, in the structure's order.", "In our tests on oxides, the gap in r²SCAN with a U missed measured ones by 0.5 eV on average, and was about as often too wide as too narrow."], "caution": "Some of these results are doubtful; see the notes after them.", "values": {"magnetic_order": "antiferromagnetic", "kind_of_order_is_decided_in_this_method": false, "net_moment_μB_per_formula_unit": 0.0, "site_moments_μB": {"Co1": [2.98, -2.98], "Co2": [2.88, -2.88], "Co3": [2.99, -2.99], "Co4": [2.92, -2.92], "Co5": [2.58, -2.58], "O1": [0.13, -0.13], "O2": [0.07, -0.07], "O4": [0.08, -0.08], "O5": [0.04, -0.04], "O6": [0.04, -0.04], "O7": [0.05, -0.05], "O8": [0.14, -0.14], "O9": [0.2, -0.2], "O10": [0.04, -0.04], "O11": [0.16, -0.16], "O12": [0.15, -0.15], "O13": [0.1, -0.1], "O16": [0.06, -0.06], "O17": [0.06, -0.06], "O18": [0.1, -0.1], "O19": [0.17, -0.17], "O20": [0.1, -0.1], "O21": [0.11, -0.11], "O24": [0.05, -0.05], "O27": [0.13, -0.13]}, "list_of_orders": [{"order": "the ground state's order (spins opposed in none of the Co3–Co5 pairs at 3.11 Å, none of the Co1–Co3 pairs at 3.17 Å, all of the Co1–Co5 pairs at 3.27 Å and all of the Co2–Co5 pairs at 3.65 Å)", "energy_meV_per_magnetic_atom": -14.4}, {"order": "spins opposed in all of the Co3–Co5 pairs at 3.11 Å, none of the Co1–Co3 pairs at 3.17 Å, all of the Co1–Co5 pairs at 3.27 Å and none of the Co2–Co5 pairs at 3.65 Å", "energy_meV_per_magnetic_atom": -14.0}, {"order": "spins opposed in all of the Co3–Co5 pairs at 3.11 Å, none of the Co1–Co3 pairs at 3.17 Å, all of the Co1–Co5 pairs at 3.27 Å and all of the Co2–Co5 pairs at 3.65 Å", "energy_meV_per_magnetic_atom": -13.6}, {"order": "parallel spins", "energy_meV_per_magnetic_atom": 0}]}, "structure": {"cell": {"a": 6.274, "b": 8.261, "c": 9.922, "alpha": 72.67, "beta": 87.97, "gamma": 86.09}, "sites": [["Mg", "1a", -0.0513, 0.0081, 0.0256], ["Co", "1a", 0.3523, 0.9306, 0.6699], ["Co", "1a", 0.3071, 0.8942, 0.2579], ["Co", "1a", 0.5076, 0.3035, 0.6093], ["Co", "1a", 0.689, 0.6942, -0.0172], ["Co", "1a", 0.6621, 0.6695, 0.546], ["P", "1a", 0.1849, 0.643, 0.9257], ["P", "1a", 0.1706, 0.5991, 0.6334], ["P", "1a", 0.2756, 0.2394, 0.3594], ["P", "1a", 0.4573, 0.0655, 0.9332], ["P", "1a", 0.5265, 0.5348, 0.2916], ["P", "1a", 0.7174, 0.3536, 0.8688], ["P", "1a", 0.8046, 0.9725, 0.2935], ["P", "1a", 0.8403, 0.0088, 0.5878], ["O", "1a", 0.0541, -0.0501, 0.6594], ["O", "1a", -0.0054, 0.8712, 0.2472], ["O", "1a", 0.1211, 0.578, 0.7952], ["O", "1a", 0.0721, 0.3344, 0.3643], ["O", "1a", 0.2405, 0.4996, 0.0489], ["O", "1a", 0.3473, 0.7288, 0.5862], ["O", "1a", 0.2759, 0.0017, 0.0379], ["O", "1a", 0.2519, 0.4257, 0.6223], ["O", "1a", 0.2817, 0.1025, 0.2829], ["O", "1a", 0.3793, 0.7559, 0.8663], ["O", "1a", 0.3784, 0.1498, 0.5076], ["O", "1a", 0.3364, 0.6656, 0.2715], ["O", "1a", 0.3992, 0.0966, 0.7777], ["O", "1a", 0.4623, 0.3597, 0.2801], ["O", "1a", 0.5122, 0.2446, 0.9407], ["O", "1a", 0.6112, 0.4953, 0.4415], ["O", "1a", 0.6544, 0.9403, 0.9725], ["O", "1a", 0.6494, 0.4376, 0.715], ["O", "1a", 0.6936, 0.6003, 0.1765], ["O", "1a", 0.7278, 0.4893, 0.9402], ["O", "1a", 0.7676, 0.1787, 0.6061], ["O", "1a", 0.7564, 0.1214, 0.1691], ["O", "1a", 0.6165, 0.8596, 0.3502], ["O", "1a", 0.6702, 0.8775, 0.646], ["O", "1a", 0.9066, 0.2305, 0.8834], ["O", "1a", 0.8781, 0.027, 0.4262], ["O", "1a", 0.9884, 0.7612, 0.9469], ["O", "1a", 0.9726, 0.6641, 0.5516]], "relaxed_in": "r²SCAN+U (U = 2.3 eV on Co)", "starting_structure": "a calculated one from the Materials Project"}, "ground_state": {"method": "r²SCAN+U", "program": "dft", "energy_above_hull_meV_per_atom": 95}, "notes_on_the_results": {"notes": ["By their coarse meshes of k-points, the list's energies can be several meV off.", "The crystal's relaxation moved far from the starting structure.", "Spins are parallel out to 3.17 Å, and opposed in all of the Co1–Co5 pairs at 3.28 Å and in all of the Co2–Co5 pairs at 3.65 Å.", "This is the lowest state found from 53 collinear starts. The list's distances and energies, per Co, are from rougher runs with fewer k-points, on the structure relaxed from parallel spins. With the two compared states relaxed and with the full k-points, this state lies 15.2 meV per Co below parallel spins. The list leaves out further states, from −13.2 up.", "The electrons with a U may settle in several states, and this is the lowest that a search found in this cell."]}}